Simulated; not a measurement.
{"formula": "Zr3CBiN", "space_group": "P-3m1", "property": "relaxed structure and formation energy", "method": {"name": "r²SCAN", "program": "our DFT code", "known_error": "On compounds other than oxides and halides in our tests, it missed measured formation enthalpies by 0.06 eV per atom and volumes by 1.6% on average. Its competing phases and elements may have used any of our builds. Put on one zero, their energies agreed within 0.13 meV per atom in nine of ten, but about one magnetic run in fifty ended in another state."}, "notes": ["A learned potential took the relaxation's first steps, and DFT finished it. No distortion of lower symmetry was looked for, except any that an order of spins or orbitals brings, so the crystal may be unstable against one.", "The values with spin–orbit coupling rest on a further run, with no atom moved. All the others leave it out. In our tests on six compounds, our DFT code and VASP differed by 0.01 eV per atom on average in the coupling's effect on the formation energy.", "The hull is built from a list of measured and predicted phases of these elements, in the same method. Most of those were relaxed by a learned potential and then loosely by DFT, which in a few left the potential's cell as it was.", "In our tests the cohesive energies of 22 transition metals missed by 0.4 eV per atom on average, and a compound carries its elements' errors in proportion.", "Without spin–orbit coupling, which lowers free atoms of Tl, Pb, Bi and Po, the cohesive energy is too high.", "The states at the Fermi level are averaged over about 0.1 eV.", "A label such as Zr1 counts that element's sites, in the structure's order.", "Our list of phases has no other structure of this formula, so none was compared."], "values": {"formation_energy_eV_per_atom": -1.071, "energy_above_hull_meV_per_atom": 110, "cohesive_energy_eV_per_atom": 6.36, "band_gap_eV": 0.0, "states_at_fermi_level_per_eV_per_atom": 0.44, "unenhanced_sommerfeld_coefficient_mJ_per_K2_per_mol_of_atoms": 1.03, "density_g_per_cm3": 8.59, "volume_Å3_per_atom": 16.39, "magnetic_order": "none", "formation_energy_with_spin_orbit_eV_per_atom": -1.059, "band_gap_with_spin_orbit_eV": 0.0, "states_at_fermi_level_with_spin_orbit_per_eV_per_atom": 0.44, "dimensions_of_bonding": 3, "is_polar": false, "nearest_neighbours_Å": {"Zr–C": 2.27, "Zr–N": 2.28, "Zr–Bi": 3.1}, "neighbours": {"Zr1": "6 N at 2.34 Å and 12 Zr (6 at 3.14 and 6 at 3.40 Å) [ZrN₆ octahedron]", "Zr2": "6 C at 2.41 Å and 12 Zr (6 at 3.21 and 6 at 3.40 Å) [ZrC₆ octahedron]", "Zr3": "3 N at 2.28 Å, 3 Bi at 3.10 Å and 9 Zr (3 at 3.14 and 6 at 3.40 Å)", "Zr4": "3 C at 2.27 Å, 3 Bi at 3.13 Å and 9 Zr (3 at 3.21 and 6 at 3.40 Å)", "C": "6 Zr (3 at 2.27 and 3 at 2.41 Å) [CZr₆ octahedron, angles 87 to 97°]", "Bi": "6 Zr (3 at 3.10 and 3 at 3.13 Å) and 6 Bi at 3.40 Å [anticuboctahedron]", "N": "6 Zr (3 at 2.28 and 3 at 2.34 Å) [NZr₆ octahedron, angles 86 to 96°]"}, "lowest_mixture_of_other_formulas": [{"formula": "Zr2CN", "space_group": "I4_1/amd", "share_of_atoms": 0.667, "formation_energy_eV_per_atom": -1.534, "structure_is_from": "our own calculations"}, {"formula": "ZrBi", "space_group": "Cmcm", "share_of_atoms": 0.333, "formation_energy_eV_per_atom": -0.477, "structure_is_from": "the Materials Project"}], "energy_above_that_mixture_meV_per_atom": 110}, "structure": {"cell": {"a": 3.396, "c": 19.703}, "sites": [["Zr", "1a", 0, 0, 0], ["Zr", "1b", 0, 0, 0.5], ["Zr", "2d", "1/3", "2/3", 0.1247], ["Zr", "2d", "1/3", "2/3", 0.3707], ["C", "2d", "1/3", "2/3", 0.571], ["Bi", "2c", 0, 0, 0.2467], ["N", "2d", "1/3", "2/3", 0.9347]], "relaxed_in": "r²SCAN", "before_relaxation": {"source": "a calculated one from the Open Quantum Materials Database", "space_group": "P-3m1", "cell": {"a": 3.39, "c": 19.972}, "sites": [["Zr", "1a", 0, 0, 0], ["Zr", "1b", 0, 0, 0.5], ["Zr", "2d", "1/3", "2/3", 0.1248], ["Zr", "2d", "1/3", "2/3", 0.3722], ["C", "2d", "1/3", "2/3", 0.5698], ["Bi", "2c", 0, 0, 0.2478], ["N", "2d", "1/3", "2/3", 0.9346]]}}, "notes_on_the_results": {"notes": ["Through its 0 to 6 C and 0 to 6 N, each Zr shares edges with 3 to 12 Zr, and corners with 6 to 9 Zr (Zr–N/C–Zr 96 to 178°). That count leaves out Bi.", "The formation energy is relative to ω-Zr (lower in r²SCAN than its usual form), graphite, rhombohedral Bi and N₂ molecules.", "No lower state came from starting with parallel or opposed spins."]}, "run_times": {"relaxation_and_ground_state": ["The learned potential PET-MAD, first guess at the structure, which DFT may not use (12 atoms): 15 s on 4 vCPUs (AMD EPYC).", "Our DFT code, r²SCAN single point, 10 runs (12 atoms): from 5 s (216 k-points, light settings) to 20 s (450 k-points) on 4 vCPUs (AMD EPYC), summing to 2.1 min.", "Our DFT code, r²SCAN single point, 3 runs (24 atoms, spin-polarised, light settings): from 11 s (121 k-points) to 22 s (144 k-points) on 16 vCPUs (AMD EPYC), summing to 54 s.", "Our DFT code, r²SCAN relaxation (12 atoms, 242 k-points, 6 steps): 9 s on 16 vCPUs (AMD EPYC).", "Our DFT code, r²SCAN single point with band energies (12 atoms, 288 k-points, bands at 168 k-points): 12 s on 16 vCPUs (AMD EPYC).", "Our DFT code, r²SCAN single point with density of states (12 atoms, 144 k-points, 1,152-point k-mesh for the density of states): 8 s on 16 vCPUs (AMD EPYC).", "Our DFT code, r²SCAN+SOC single point with density of states (12 atoms, 144 k-points, 1,152-point k-mesh for the density of states): 30 s on 16 vCPUs (AMD EPYC).", "Together these used 39 vCPU-minutes."]}}